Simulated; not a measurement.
{"film": "amorphous CaMgSi₂O₆", "gas": "Ar", "method": "Plane-wave PAW DFT in VASP 6.6.1, at Γ, in fixed periodic cells with one neutral molecule or atom of the gas. The learned potential PET-MAD-S 1.6, with D3, proposed the sites and paths, and chose the optimiser's steps. Any structure here was then relaxed on r²SCAN+rVV10's own forces, with a cutoff of 400 eV and VASP's standard PAW datasets for most non-metals. Those settings also gave the vibrations, and leave multiple bonds such as N₂'s about 1% too long. Energies are single points at those structures, with more accurate datasets and a cutoff of 600 eV, in r²SCAN+rVV10, rev-vdW-DF2, PBE0-D3(BJ) and r²SCAN. The last lacks long-range dispersion, and any of them may prefer another site or path than the first's. Spin is assumed to be absent. Energies have no zero-point or thermal term, unless they say so.", "cells": "The film is modelled by 6 periodic cells, with no surface, which were chosen from 8 for a low energy, a wide gap and few dangling bonds. First the learned potential PET-MAD-S 1.6 quenched them from the melt at a median of about 70 K/ps, with springs to keep hot anions from pairing. r²SCAN, in an earlier build of our DFT code, then aged each by keeping whichever of over 100 local disturbances lowered it, and r²SCAN+rVV10 relaxed it to zero stress. This case tried 5 of them, with their atoms relaxed again in VASP.", "check_against_measurements": "This case has no verdict of its own. r²SCAN+rVV10's medians, with zero-point energy, were compared with measurements by marks that were set beforehand. Plain, melt-quenched amorphous SiO₂ passes, against silica glass. For He, Ne, H₂, O₂, Ar and N₂ the barriers to diffusion are off by 0.11 eV (14%) on average, and the permeabilities, at 200 to 1,000 °C, by a factor of 5. With Kr too, the permeabilities' activation energies are off by 0.16 eV (19%). Ar's barriers are too high, and O₂'s and N₂'s too low. SiO₂ of ordinary density that was built by bond switching is too open: its permeabilities are about 30 times too high, and their activation energies just miss their mark of 25%. A looser set of four barriers to diffusion, whose real films may differ from these cells, is off by 44%, and misses its mark of 35%. He's in amorphous ZrSiO₄ is within 1%, and water's is too low by under 10% in SiO₂ and by about a quarter in porous SiCOH, but H₂'s in hydrogenated carbon is six times too high. Against membranes that probably have pores or defects, with no mark, the activation energies of He and H₂ in SiC:H are six to eight times too high, and in the most methylated SiCOH, He's is about 20% too high and CO₂'s a third of the measured one. So a deposited film may pass a gas far more easily than these cells do.", "known_errors": "These are of the barrier to permeation in r²SCAN+rVV10, with percentages of the values' mean size. A case's cells scatter by 0.42 eV (37%) on average, as a standard deviation, so a median of five is itself rough. In cells of 22 films, nearly all of light elements, eight k-points or single points in a second code (our DFT code) each moved it by under 0.01 eV (under 1%) on average. Relaxing at the final settings moved it by 0.02 eV (1%), mostly through one cell that fell by a fifth. In the learned potential, eight copies of the cell with one molecule lowered it by 0.04 eV (3%) on average, and by up to 0.12 eV, in the 20 that converged. A harder search from another seed gave the same value, to 0.03 eV, in 24 of 28 cells, a lower one in two, a higher one in one, and no path in one. ", "film_alone": {"atoms_in_a_cell": {"Ca": 11, "Mg": 11, "O": 66, "Si": 22}, "density_g_per_cm3": 2.78, "median_gap_at_Γ_eV": {"r²SCAN+rVV10": 4.52, "rev-vdW-DF2": 3.96, "PBE0-D3(BJ)": 6.47, "r²SCAN": 4.63}}, "definitions": "A cell's path is the lowest that was found on which the gas can go on without end, in any one direction, through the periodic film. A window is a narrow place between two voids, and a top is a maximum of the energy along a path. The barrier to permeation is the highest top's energy minus the free gas's, and is negative where the whole path lies below that. The barrier to diffusion is that top's energy minus the cell's lowest site's, for a gas that has come to equilibrium among the sites. The gas has to stay whole, with no new covalent bond, though it may bind to a metal's ion, and H₂O, NH₃, HF and H₂ to any cation. Nothing here includes pinholes, cracks, grain boundaries, pores wider than a cell or transport after a reaction, any of which can carry far more in a real film. The potential searched the windows, dropping any hop in which the gas reacts, and it alone shows that a path joins up. DFT converged those of its tops that could be the highest, and their rivals, and then relaxed to both sides of the highest. A ring is a loop of the film's bonds at that top. The gas is followed in straight lines from the top to the minima on both sides, and may cross the smallest ring well before or after the top, which counts only if that ring is still whole. A larger ring is also named if one was found around the gas at the top. A top's lowest vibration is taken for the one along the path, and is left out. The gas's vibrations are harmonic, with the film held. One whose force constant is negative or under 0.05 eV/Å² is listed as soft, and is raised to that wherever it's used. The film's strain energy is that of its atoms as they stand, with the gas taken away, minus the relaxed film's. Two of the film's atoms count as bonded up to 0.33 Å beyond their covalent radii's sum, but not a metal to a metal, Si or Ge, nor two cations that only share an edge. A bond is listed as broken or made only if their distance also changes by more than 0.5 Å.", "cells_with_a_value": 5, "doubts": ["Some of these results are doubtful; see the notes after them."], "median_barrier_to_permeation_eV": {"r²SCAN+rVV10": 2.41, "rev-vdW-DF2": 2.45, "PBE0-D3(BJ)": 2.44, "r²SCAN": 2.66}, "methods_with_dispersion_agree_on_that": {"on_the_sign": true, "spread_eV": 0.04, "as_a_percent_of_r²SCAN+rVV10's": 2}, "median_barrier_to_diffusion_eV": {"r²SCAN+rVV10": 2.6, "rev-vdW-DF2": 2.52, "PBE0-D3(BJ)": 2.57, "r²SCAN": 2.61}, "r²SCAN+rVV10's_medians_with_the_gas's_zero-point_energy_eV": {"permeation": 2.44, "diffusion": 2.62}, "rough_permeability": {"about": "By transition-state theory at each cell's highest top alone: (kT/h) × (q_top/q_gas) × exp(−E/kT) × L²/(3V) ÷ RT. E is the barrier to permeation with no zero-point energy, L the path's repeat and V the cell's volume. q_top is the partition function of the gas's vibrations there, less the lowest, and q_gas the free ideal gas's in a unit volume, both from the bottoms of their wells. Every method takes r²SCAN+rVV10's vibrations. For a dilute gas, the flux through a film is this times the difference in pressure, divided by the thickness. It leaves out other paths and tops, tunnelling, the film's own motion and any change in the film on heating. It's therefore uncertain by a power of ten at best, and by many where the barrier is high, the film is cold or the cells differ.", "median_log10_of_mol_per_m_s_Pa": {"25 °C": {"r²SCAN+rVV10": -55.5, "rev-vdW-DF2": -56.1, "PBE0-D3(BJ)": -55.9, "r²SCAN": -59.7}, "200 °C": {"r²SCAN+rVV10": -40.3, "rev-vdW-DF2": -40.6, "PBE0-D3(BJ)": -40.6, "r²SCAN": -42.9}, "400 °C": {"r²SCAN+rVV10": -32.5, "rev-vdW-DF2": -32.8, "PBE0-D3(BJ)": -32.8, "r²SCAN": -34.4}, "900 °C": {"r²SCAN+rVV10": -24.7, "rev-vdW-DF2": -24.9, "PBE0-D3(BJ)": -24.8, "r²SCAN": -25.8}}, "r²SCAN+rVV10's_in_each_cell": {"25 °C": [-71.9, -73.0, -49.4, -51.4, -55.5], "200 °C": [-50.6, -51.2, -36.4, -37.5, -40.3], "400 °C": [-39.8, -40.2, -29.8, -30.5, -32.5], "900 °C": [-28.9, -29.0, -23.1, -23.3, -24.7]}}, "by_cell": {"cell 1": {"search": "The potential tried 74 windows and relaxed 78 hops among 63 sites, in 50,057 force calls. The path repeats after 11.1 Å. DFT was run at 1 of its 3 tops, and at 4 of rival paths.", "highest_top": {"energy_above_the_free_gas_eV": {"r²SCAN+rVV10": 3.38, "rev-vdW-DF2": 3.62, "PBE0-D3(BJ)": 3.39, "r²SCAN": 3.65}, "r²SCAN+rVV10": {"it_is": "a converged saddle", "zero-point_energy_above_the_free_gas's_eV": 0.03, "gas's_wavenumbers_per_cm": [180, 310], "nearest_contacts_Å": "Ar···O 2.50, Ar···O 2.63, Ar···O 2.67, Ar···Si 2.70, Ar···O 2.79, Ar···Ca 2.79", "gas's_Bader_charge": -0.03, "from_its_centre_to_the_untouched_film's_nearest_atom_Å": 1.53, "film's_largest_move_Å": "Mg 1.39", "film's_strain_energy_eV": 2.2, "film's_bonds_changed": {"broken": {"Ca–O": 2, "Mg–O": 2}, "made": {"Mg–O": 3}}, "film's_atoms_within_4_Å_of_that_centre": "O -1.66 0.26 -1.85; O 1.96 0.96 1.46; O 0.36 -1.16 2.38; Si 1.81 -0.65 1.89; O 0.54 1.93 -1.94; Ca -2.68 -0.79 0.03; O 2.29 -1.55 0.58; Si -1.09 1.75 -2.06; O -1.05 -2.77 -0.15; O 0.43 3.16 0.59; Si 1.31 2.46 1.70; Mg -0.19 -2.90 1.55; Mg -1.09 -1.00 -3.14; Si 2.12 1.77 -2.27; O -1.81 2.86 -1.19; O 3.13 1.66 -1.08; O 2.08 -2.22 -2.13; O -3.45 1.27 0.63; Ca -1.70 3.14 1.09; Si 2.81 -2.45 -0.71; O 0.32 2.32 3.00"}}, "barrier_to_diffusion_eV": {"r²SCAN+rVV10": 2.73, "rev-vdW-DF2": 2.81, "PBE0-D3(BJ)": 2.72, "r²SCAN": 2.73}, "the_step_across_that_top_in_r²SCAN+rVV10": {"gas's_move_Å": 4.6, "film's_largest_move_Å": 0.8, "smallest_ring_found_that_the_gas_passes_through": "CaMg₂Si₃O₆", "top_above_the_minima_on_its_two_sides,_at_the_relaxations'_settings_eV": [2.18, 0.89]}}, "cell 2": {"search": "The potential tried 70 windows and relaxed 143 hops among 62 sites, in 74,707 force calls. The path repeats after 15.6 Å. DFT was run at 7 of its 12 tops, and at 17 of rival paths.", "highest_top": {"energy_above_the_free_gas_eV": {"r²SCAN+rVV10": 3.46, "rev-vdW-DF2": 3.5, "PBE0-D3(BJ)": 3.48, "r²SCAN": 3.75}, "r²SCAN+rVV10": {"it_is": "the highest of a few structures that were relaxed across the path, as no saddle converged near the proposed one", "zero-point_energy_above_the_free_gas's_eV": 0.04, "gas's_wavenumbers_per_cm": [230, 340], "nearest_contacts_Å": "Ar···Ca 2.46, Ar···O 2.58, Ar···O 2.59, Ar···Si 2.62, Ar···O 2.70, Ar···Ca 2.75", "gas's_Bader_charge": -0.05, "from_its_centre_to_the_untouched_film's_nearest_atom_Å": 1.94, "film's_largest_move_Å": "O 0.79", "film's_strain_energy_eV": 1.64, "film's_bonds_changed": {"broken": {"Ca–O": 2, "Mg–O": 1}, "made": {"Ca–O": 3}}, "film's_atoms_within_4_Å_of_that_centre": "Ca 2.19 -1.04 0.44; O -1.52 0.82 1.91; O 1.62 -0.81 -1.86; Si -2.15 1.40 0.53; O -1.10 2.46 -0.11; Ca 0.61 1.55 2.18; O -2.69 0.29 -0.55; Si 0.20 -0.94 -2.63; Mg -2.16 -1.69 -0.60; O -0.75 -2.04 -1.90; O -0.69 0.44 -2.83; O 0.04 -2.84 0.94; O 1.57 -0.76 2.63; O 2.67 1.47 1.06; Ca 0.07 2.49 -2.12; O -2.51 -2.15 1.17; O 2.32 2.34 -1.43; Si -1.23 -2.82 1.91; O -0.96 -1.68 3.15; Mg -2.74 0.23 -2.62; Si 0.44 -1.07 3.73"}}, "barrier_to_diffusion_eV": {"r²SCAN+rVV10": 2.73, "rev-vdW-DF2": 2.6, "PBE0-D3(BJ)": 2.65, "r²SCAN": 2.73}, "the_step_across_that_top_in_r²SCAN+rVV10": {"gas's_move_Å": 1.8, "film's_largest_move_Å": 1.5, "smallest_ring_found_that_the_gas_passes_through": "Ca₂MgSi₂O₅", "top_above_the_minima_on_its_two_sides,_at_the_relaxations'_settings_eV": [0.29, 0.74]}}, "cell 3": {"search": "The potential tried 71 windows and relaxed 38 hops among 30 sites, in 18,547 force calls. The path repeats after 11.6 Å. DFT was run at 2 of its 7 tops, and at 0 of rival paths.", "highest_top": {"energy_above_the_free_gas_eV": {"r²SCAN+rVV10": 2.06, "rev-vdW-DF2": 2.18, "PBE0-D3(BJ)": 2.1, "r²SCAN": 2.33}, "r²SCAN+rVV10": {"it_is": "a converged saddle", "zero-point_energy_above_the_free_gas's_eV": 0.03, "gas's_wavenumbers_per_cm": [190, 240], "nearest_contacts_Å": "Ar···O 2.60, Ar···Ca 2.64, Ar···O 2.67, Ar···O 2.77, Ar···O 3.00, Ar···Si 3.15", "gas's_Bader_charge": -0.02, "from_its_centre_to_the_untouched_film's_nearest_atom_Å": 1.12, "film's_largest_move_Å": "Ca 1.61", "film's_strain_energy_eV": 1.5, "film's_bonds_changed": {"broken": {"Ca–O": 4}, "made": {"Ca–O": 1}}, "film's_atoms_within_4_Å_of_that_centre": "O -1.08 -2.26 0.71; Ca 1.34 2.24 0.36; O 0.90 -0.43 -2.48; O -0.86 2.20 1.43; O 1.18 2.05 -1.85; Si -0.57 -2.14 2.24; O -0.44 -0.76 3.06; Mg -1.22 0.95 2.85; O 3.12 0.82 0.36; Mg 0.71 -3.17 -0.01; Si -0.09 -1.63 -2.87; O 1.06 -2.58 1.98; Si 0.97 1.06 -3.12; O -1.65 -1.29 -2.79; O 0.18 -2.92 -1.93; O 1.77 1.71 2.54; Si -1.88 3.14 0.68; O -2.98 2.30 -0.18; Ca -2.33 -2.81 -1.13"}}, "barrier_to_diffusion_eV": {"r²SCAN+rVV10": 1.41, "rev-vdW-DF2": 1.4, "PBE0-D3(BJ)": 1.34, "r²SCAN": 1.4}, "the_step_across_that_top_in_r²SCAN+rVV10": {"gas's_move_Å": 4.0, "film's_largest_move_Å": 1.3, "smallest_ring_found_that_the_gas_passes_through": "CaMg₂Si₃O₆", "top_above_the_minima_on_its_two_sides,_at_the_relaxations'_settings_eV": [1.37, 0.45]}}, "cell 4": {"search": "The potential tried 72 windows and relaxed 53 hops among 38 sites, in 30,160 force calls. The path repeats after 15.5 Å. DFT was run at 3 of its 9 tops, and at 5 of rival paths.", "highest_top": {"energy_above_the_free_gas_eV": {"r²SCAN+rVV10": 2.2, "rev-vdW-DF2": 2.23, "PBE0-D3(BJ)": 2.25, "r²SCAN": 2.46}, "r²SCAN+rVV10": {"it_is": "the highest of a few structures that were relaxed across the path, as no saddle converged near the proposed one", "zero-point_energy_above_the_free_gas's_eV": 0.03, "gas's_wavenumbers_per_cm": [160, 250], "nearest_contacts_Å": "Ar···O 2.69, Ar···Si 2.74, Ar···O 2.77, Ar···O 2.81, Ar···O 2.83, Ar···Mg 2.91", "gas's_Bader_charge": -0.02, "from_its_centre_to_the_untouched_film's_nearest_atom_Å": 1.27, "film's_largest_move_Å": "O 1.64", "film's_strain_energy_eV": 1.71, "film's_bonds_changed": {"broken": {"Ca–O": 1, "Mg–O": 1}, "made": {"Ca–O": 2, "Mg–O": 1, "Si–O": 1}}, "film's_atoms_within_4_Å_of_that_centre": "O -0.63 -0.41 -2.59; Si 0.79 -1.21 -2.32; O -0.45 1.68 2.16; O 1.99 0.39 1.95; O 1.03 -2.36 -1.17; Mg -0.83 2.75 0.49; O -0.20 -0.75 2.82; O -2.34 1.73 -0.28; Mg -2.22 0.54 -1.83; Si 0.62 0.69 2.84; O 2.01 -0.16 -2.43; O -2.87 -0.85 1.38; Si 2.97 -0.73 1.31; O 2.19 -2.17 1.29; O 3.49 -0.49 -0.19; O -3.24 -0.94 -1.22; Si 1.89 -3.17 -0.02; Ca -2.44 0.65 2.81; O -0.25 3.71 -1.15"}}, "barrier_to_diffusion_eV": {"r²SCAN+rVV10": 1.91, "rev-vdW-DF2": 1.79, "PBE0-D3(BJ)": 1.92, "r²SCAN": 1.91}, "the_step_across_that_top_in_r²SCAN+rVV10": {"gas's_move_Å": 4.6, "film's_largest_move_Å": 0.8, "smallest_ring_found_that_the_gas_passes_through": "Mg₂Si₄O₆", "top_above_the_minima_on_its_two_sides,_at_the_relaxations'_settings_eV": [1.92, 1.01]}}, "cell 5": {"search": "The potential tried 74 windows and relaxed 39 hops among 35 sites, in 26,124 force calls. The path repeats after 10.9 Å. DFT was run at 2 of its 9 tops, and at 2 of rival paths.", "highest_top": {"energy_above_the_free_gas_eV": {"r²SCAN+rVV10": 2.41, "rev-vdW-DF2": 2.45, "PBE0-D3(BJ)": 2.44, "r²SCAN": 2.66}, "r²SCAN+rVV10": {"it_is": "a converged saddle", "zero-point_energy_above_the_free_gas's_eV": 0.03, "gas's_wavenumbers_per_cm": [190, 280], "nearest_contacts_Å": "Ar···O 2.52, Ar···O 2.76, Ar···O 2.76, Ar···O 2.78, Ar···O 2.79, Ar···Si 2.83", "gas's_Bader_charge": -0.04, "from_its_centre_to_the_untouched_film's_nearest_atom_Å": 1.97, "film's_largest_move_Å": "Mg 1.88", "film's_strain_energy_eV": 1.41, "part_of_that_which_stays_once_the_film_is_relaxed_without_the_gas_eV": 0.63, "film's_bonds_changed": {"broken": {"Ca–O": 1, "Mg–O": 3}, "made": {"Ca–O": 4, "Mg–O": 2}}, "film's_atoms_within_4_Å_of_that_centre": "O 1.79 -0.01 -1.78; O -1.50 -2.32 0.11; O -1.84 -0.36 2.02; O 1.90 2.02 0.21; O -0.08 1.70 2.21; Si -2.46 -1.16 0.76; O -2.82 -0.02 -0.37; Mg 1.78 0.99 2.12; Si -0.67 0.39 2.89; Si 2.38 1.50 -1.22; O -1.58 -0.85 -2.62; Mg -0.98 -2.46 -1.77; O 1.13 -2.68 -1.47; Si -2.65 0.21 -1.97; O 0.61 -0.55 3.25; Si 2.30 -1.54 -1.98; O -2.03 1.70 -2.18; O 3.21 -0.12 1.37; Ca 0.05 0.97 -3.40; Mg -2.24 2.92 -0.76; O -1.12 3.65 0.53; O 1.96 2.37 -2.49"}}, "barrier_to_diffusion_eV": {"r²SCAN+rVV10": 2.6, "rev-vdW-DF2": 2.52, "PBE0-D3(BJ)": 2.57, "r²SCAN": 2.61}, "the_step_across_that_top_in_r²SCAN+rVV10": {"gas's_move_Å": 3.3, "film's_largest_move_Å": 1.1, "smallest_ring_found_that_the_gas_passes_through": "CaMg₂Si₃O₆", "top_above_the_minima_on_its_two_sides,_at_the_relaxations'_settings_eV": [1.02, 0.42]}}}, "notes_on_the_results": {"doubts": ["The search in cell 2 stopped at its limit, so a lower path is more likely to have been missed there."]}, "run_times": ["r²SCAN+rVV10 relaxation and vibrations of the free gas, in VASP (1 atoms): 98 s on 16 vCPUs (Intel Xeon).", "single points in r²SCAN+rVV10, then rev-vdW-DF2, then r²SCAN, then PBE0-D3(BJ), in VASP, 16 runs (1 to 111 atoms): 177 to 2,428 s each on 16 vCPUs (AMD EPYC, Intel Xeon).", "r²SCAN+rVV10 relaxation of the film alone, in VASP, 12 runs (110 atoms): 193 to 1,477 s each on 16 vCPUs (AMD EPYC, Intel Xeon).", "the search for sites and paths with the learned potential PET-MAD-S 1.6, 5 runs (111 atoms): 3,829 to 8,879 s each on 16 vCPUs (AMD EPYC, Intel Xeon).", "r²SCAN+rVV10 relaxation of the gas at a site, in VASP, 15 runs (111 atoms): 211 to 683 s each on 16 vCPUs (AMD EPYC, Intel Xeon).", "r²SCAN+rVV10 search for the saddle at a top, in VASP, 43 runs (111 atoms): 404 to 3,731 s each on 16 vCPUs (AMD EPYC, Intel Xeon).", "r²SCAN+rVV10 relaxations from both sides of the highest top, in VASP, 5 runs (111 atoms): 1,040 to 3,566 s each on 16 vCPUs (AMD EPYC, Intel Xeon).", "single points in r²SCAN+rVV10, in VASP, 10 runs (110 atoms): 271 to 445 s each on 16 vCPUs (AMD EPYC, Intel Xeon).", "r²SCAN+rVV10 vibrations of the gas in the held film, in VASP, 10 runs (111 atoms): 386 to 819 s each on 16 vCPUs (AMD EPYC, Intel Xeon).", "r²SCAN+rVV10 second search for a saddle, with the electrons converged to 1e-7 eV, in VASP, 4 runs (111 atoms): 977 to 1,442 s each on 16 vCPUs (AMD EPYC, Intel Xeon)."]}